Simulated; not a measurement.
{"formula": "Ba2Au3Ga4Sb", "space_group": "P-4m2", "property": "Bader charges", "method": {"name": "r²SCAN, with Bader's analysis of the density", "program": "our DFT code", "known_error": "In our tests on over 100 crystals, our DFT code's and VASP's mean charges of an element differed by 0.01 e in the median, and by about 0.3 e at most, in perchlorates, where our DFT code's match a calculation with all the electrons."}, "notes": ["Sites are numbered by element in the order of the structure's list, and are given only where an element's atoms differ by 0.05 e or more.", "A Bader charge is not an oxidation state: in a salt it's usually smaller, and in an alloy it also counts how the atoms share the space.", "Our own script averages the atoms' charges, and gives any maximum of the density on a bond between two like atoms of a non-metal or metalloid to those atoms.", "Electrons between the atoms, as in an electride, count as an atom's unless the density has a maximum there.", "The values leave out spin–orbit coupling."], "values": {"mean_charges_e": {"Ba": 1.29, "Au": -1.06, "Ga": 0.25, "Sb": -0.4}, "charges_of_unlike_sites_e": {"Au1": -0.89, "Au2": -1.15, "Ga1": 0.31, "Ga2": 0.32, "Ga3": 0.17}, "mean_basin_volumes_Å3": {"Ba": 25.9, "Au": 27.8, "Ga": 18.2, "Sb": 28.6}}, "structure": {"cell": {"a": 4.661, "c": 10.899}, "sites": [["Ba", "2g", 0, 0.5, 0.2564], ["Au", "1a", 0, 0, 0], ["Au", "2g", 0, 0.5, 0.6172], ["Ga", "1c", 0.5, 0.5, 0.5], ["Ga", "1d", 0, 0, 0.5], ["Ga", "2g", 0, 0.5, 0.8566], ["Sb", "1b", 0.5, 0.5, 0]], "relaxed_in": "r²SCAN", "starting_structure": "a calculated one from the Alexandria database"}, "ground_state": {"method": "r²SCAN", "program": "our DFT code", "energy_above_hull_meV_per_atom": 67, "magnetic_order": "none"}, "run_times": {"this_property": ["Our DFT code, r²SCAN single point with Bader charges (10 atoms, 384 k-points): 66 s on 4 vCPUs (Intel Xeon)."]}}